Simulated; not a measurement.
{"formula": "ErIrGe2", "space_group": "Immm", "property": "electric field gradients and quadrupole couplings", "method": {"name": "r²SCAN", "program": "our DFT code", "known_error": "These runs use's own PAW data, which differ from the ground state's."}, "notes": ["The gradients are for atoms at rest. Vzz is the tensor's principal value of largest size. A coupling is the size of eQVzz/h, for the isotope's tabulated quadrupole moment Q (Stone, IAEA, INDC(NDS)-0833, 2021). A site's number counts its element's sites in the structure's order.", "Spin–orbit coupling is left out, which can move the gradients at and beside Ir. In our tests it moved some heavy elements' by next to nothing, and Bi's in Bi₂Se₃ by over half.", "In our tests on five metals of lanthanides with 4f in the core, each relaxed in both codes, our DFT code's and VASP's gradients at atoms other than the lanthanide and Pt differed by up to a quarter, and small ones and their asymmetries by more.", "Any hyperfine field from the 4f moments of Er is left out.", "The remaining notes are on the crystal's structure and ground state.", "Er is calculated as trivalent, with its 4f electrons held in the core, so their moment and levels are left out. Its PAW file is pslibrary's, regenerated with an added f projector that was set by agreement with VASP.", "The ground state's values with spin–orbit coupling are our DFT code's without it, plus the changes that VASP finds in r²SCAN, since our DFT code can't add it with our PAW files that hold 4f electrons in the core."], "caution": "Some of these results are doubtful; see the notes after them.", "structure": {"cell": {"a": 4.221, "b": 8.801, "c": 16.029}, "sites": [["Er", "4g", 0, 0.2394, 0], ["Er", "4i", 0, 0, 0.2052], ["Ir", "8l", 0, 0.249, 0.3552], ["Ge", "4i", 0, 0, 0.423], ["Ge", "4j", 0.5, 0, 0.0763], ["Ge", "8l", 0, 0.3467, 0.2019]], "relaxed_in": "r²SCAN", "starting_structure": "a measured one from the Crystallography Open Database"}, "values": {"sites": {"Er1": {"Vzz_1e21_V_per_m2": null}, "Er2": {"Vzz_1e21_V_per_m2": null}, "Ir": {"Vzz_1e21_V_per_m2": -14.9, "asymmetry": 0.7, "Vzz_axis": "towards a neighbouring Ge", "isotope": "191Ir", "quadrupole_coupling_size_MHz": 293, "highest_NQR_line_MHz": 158}, "Ge1": {"Vzz_1e21_V_per_m2": -15.4, "asymmetry": 0.35, "isotope": "73Ge", "quadrupole_coupling_size_MHz": 72.9, "highest_NQR_line_MHz": 12.0}, "Ge2": {"Vzz_1e21_V_per_m2": -6.89, "asymmetry": 0.08, "isotope": "73Ge", "quadrupole_coupling_size_MHz": 32.6, "highest_NQR_line_MHz": 5.44}, "Ge3": {"Vzz_1e21_V_per_m2": 11.5, "asymmetry": 0.35, "isotope": "73Ge", "quadrupole_coupling_size_MHz": 54.7, "highest_NQR_line_MHz": 9.02}}}, "ground_state": {"method": "r²SCAN", "program": "our DFT code", "energy_above_hull_meV_per_atom": 0, "magnetic_order_without_4f_moments": "none"}, "notes_on_the_results": {"notes": ["In 10²¹ V/m², Vzz comes out as +15.8 (asymmetry 0.56) at Er1 and −6.3 (asymmetry 0.84) at Er2. That isn't given as a value, since the 4f electrons are frozen as a round shell, which leaves out their own gradient.", "By Löwdin's projections in our DFT code, Ir's d orbitals hold 8.09 electrons, and dxy + dx²−y² − (dxz + dyz)/2 − dz² is 0.00, with z along the axis of Vzz. These counts move charge from anions to cations, so they compare only between sites with like neighbours, and to about 0.03 electron. A positive imbalance makes Vzz more positive, but uneven p orbitals, which aren't counted, often outweigh it.", "The gradient at Ir is less sure than the known error says.", "At Ge1, Ge2 and Ge3, a coarser mesh of k-points may change the gradient by up to a quarter, or by 0.04 × 10²¹ V/m² where it is small.", "Where the asymmetry is near 1, Vzz's sign and axis say little."]}, "run_times": {"this_property": ["Our DFT code, r²SCAN single point with electric field gradients (16 atoms, 640 k-points): 3.2 min on 4 vCPUs (Intel Xeon).", "Our DFT code, r²SCAN single point with electric field gradients on a coarser k-mesh as a check (16 atoms, 288 k-points): 2.0 min on 4 vCPUs (Intel Xeon).", "Our DFT code, r²SCAN single point (16 atoms, 288 k-points): 24 s on 16 vCPUs (AMD EPYC).", "Together these used 27 vCPU-minutes."]}}